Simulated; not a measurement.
{"formula": "TlAu3O6", "space_group": "C2/m", "property": "spin–orbit splittings at the band edges", "method": {"name": "r²SCAN with spin–orbit coupling", "program": "dft", "known_error": "In our tests on 11 semiconductors with no atom heavier than tellurium, r²SCAN's split-off energies were typically 5% under the measured ones (in Carrier and Wei, arXiv:cond-mat/0403409), while its gaps are usually too narrow, and its spin splittings have had only one test against measurement (Sakano et al., arXiv:1205.3005)."}, "notes": ["The bands, and so the gap, were made self-consistent with spin–orbit coupling, with no atom moved.", "The crystal has an inversion, which with time reversal keeps every level twofold, so no band's spins are split.", "Coordinates of k are in the reciprocal axes of the conventional cell.", "The remaining notes are on the crystal's structure and ground state.", "In our tests on compounds of Rh, Ir, Pd, Pt or Au with oxygen or a halogen, the gap in r²SCAN+rVV10 was typically 30 to 50% narrower than HSE06's, which may itself be too wide."], "values": {"r²SCAN_gap_without_the_coupling_eV": 1.28, "r²SCAN_gap_with_the_coupling_eV": 1.32, "valence_top_at": "Γ", "conduction_bottom_at": "zone-boundary point k = (0, 0, 0.5)", "valence_spin_splitting_meV": 0, "valence_spin_splitting_coefficient_α_eV_Å": 0, "conduction_spin_splitting_meV": 0, "conduction_spin_splitting_coefficient_α_eV_Å": 0}, "structure": {"cell": {"a": 10.529, "b": 6.729, "c": 4.057, "beta": 101.59}, "sites": [["Tl", "2a", 0, 0, 0], ["Au", "2b", 0, 0.5, 0], ["Au", "4f", 0.25, 0.25, 0.5], ["O", "4i", 0.1501, 0, 0.538], ["O", "8j", 0.1274, 0.2825, 0.0639]], "relaxed_in": "r²SCAN+rVV10", "starting_structure": "a guess, made by putting other elements into another crystal's structure, and relaxing or resizing it with learned potentials"}, "ground_state": {"method": "r²SCAN+rVV10", "program": "dft", "energy_above_hull_meV_per_atom": 0, "magnetic_order": "none"}, "notes_on_the_results": {"notes": ["Without the coupling, neither edge is a threefold level that lies clear of the other bands, so no split-off energy is given."]}, "run_times": {"this_property": ["r²SCAN single point, 2 runs (10 atoms): 8 s (72 k-points) and 33 s (288 k-points) on 4 vCPUs (Intel Xeon).", "r²SCAN single point with band energies, 2 runs (10 atoms, 72 k-points): 13 s (bands at 10 k-points) and 25 s (bands at 110 k-points) on 4 vCPUs (Intel Xeon).", "r²SCAN+SOC single point with band energies (10 atoms, 72 k-points, with a search for the band edges over many further k-points): 8 s on 16 vCPUs (AMD EPYC).", "Together these used 7.4 vCPU-minutes."]}}